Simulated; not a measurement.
{"formula": "LaFeGa2", "space_group": "Cmcm", "property": "magnetic ground state among collinear orders", "method": {"name": "r²SCAN", "program": "dft", "known_error": "On metals of V to Ni other than oxides and halides in our tests, it told rightly whether a magnet has a net moment or is an antiferromagnet in 82 of 96, made strong magnets' net moments 14% too large on average, and gave moments to 13 of 22 that have no magnetic order. Its competing phases and elements may have used any of our builds. Put on one zero, their energies agreed within 0.13 meV per atom in nine of ten, but about one magnetic run in fifty ended in another state."}, "notes": ["The moments are spins alone, and a site's is that within a sphere whose radius is about 0.4 of its atom's shortest bond.", "r²SCAN puts the magnetic metals Cr, Fe and Co too low in energy beside many of their compounds, so one that has been made can seem unstable, most of all where that element is among its competing phases.", "Plain r²SCAN's moments in the antiferromagnetic metals that we tested were about right where the measured ones are large, but 1 to 2 μB too high where those are about 2 μB or less. Plain r²SCAN also gives moments, small or large, to many metals that have no magnetic order."], "caution": "Some of these results are doubtful; see the notes after them.", "structure": {"cell": {"a": 4.122, "b": 11.406, "c": 6.926}, "sites": [["La", "4c", 0, 0.0627, 0.25], ["Fe", "4c", 0, 0.7857, 0.25], ["Ga", "8f", 0, 0.3415, 0.06]], "relaxed_in": "r²SCAN", "starting_structure": "a guess, made by putting other elements into a known structure and scaling its cell"}, "values": {"magnetic_order": "antiferromagnetic", "kind_of_order_is_decided_in_this_method": true, "net_moment_μB_per_formula_unit": 0.0, "site_moments_μB": {"La": [0.03, -0.03], "Fe": [2.73, -2.73]}, "list_of_orders": [{"order": "the ground state's order (spins opposed in none of the Fe–Fe pairs at 4.12 Å, all at 5.96 Å and all at 6.06 Å)", "energy_meV_per_magnetic_atom": -37}, {"order": "parallel spins", "energy_meV_per_magnetic_atom": 0}, {"order": "spins opposed in 1/3 of the Fe–Fe pairs at 4.12 Å, half at 5.96 Å and all at 6.06 Å", "energy_meV_per_magnetic_atom": 9.0}, {"order": "spins opposed in 1/3 of the Fe–Fe pairs at 4.12 Å, half at 5.96 Å and none at 6.06 Å", "energy_meV_per_magnetic_atom": 10.3}]}, "ground_state": {"method": "r²SCAN", "program": "dft", "energy_above_hull_meV_per_atom": 247}, "notes_on_the_results": {"notes": ["By their coarse meshes of k-points, the list's energies can be several meV off.", "Another structure of this formula, one built by analogy with a form of LaNiGa₂, in space group Cmmm, lies 83 meV per atom below the crystal.", "Spins are parallel out to 4.12 Å, and opposed in all of the Fe–Fe pairs at 5.99 Å and in all at 6.06 Å. The spins form alternating (101) layers, 1.8 Å apart.", "This is the lowest state found from 16 collinear starts. The list's distances and energies, per Fe, are from rougher runs with fewer k-points, on the structure relaxed from parallel spins. With the two compared states relaxed and with the full k-points, this state lies 37 meV per Fe below parallel spins. The list leaves out further states, from +23 up."]}}